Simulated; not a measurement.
{"formula": "BaYbAsBr", "space_group": "R3m", "property": "optical response and colour of a metal", "method": {"name": "r²SCAN+rVV10", "program": "dft", "known_error": "In our tests on 21 metals, its reflectance near 633 nm missed the measured one by 4 percentage points in the median, but by 19 to 28 in copper, TiN and AuAl₂, and in an earlier test by 38 in VN."}, "notes": ["The spectrum is that of independent particles, without local fields or spin–orbit coupling. The free electrons' damping isn't calculated, but taken as 0.1 eV. The transitions between bands are smeared by 0.1 eV, and their lifetimes, which would smooth peaks and dips, are left out.", "A reflectance is a flat surface's at normal incidence, and the colour is that of its mirror reflection in daylight. They and ε are means over polarisations. The film is free-standing and has that mean ε, and the sunlight is AM1.5G. The sphere is far smaller than the wavelength, and a value for a range is a mean over photon energy.", "These are the figures of the magnetic order that is given, and can change much with that order. The plasma energy and colour can be far off if the moments are false. Correlation, which makes the electrons of a narrow f band heavier, is left out, so the real plasma energies are probably lower. r²SCAN+rVV10 misplaces the f levels of Yb, so the transitions from or to them are unreliable.", "The lowest plasmon is taken as the first energy at which ε₁ rises through zero with an ε₂ under 2, or under 5 if that zero is sharp. The strongest peak of energy loss can lie far higher. Over 8 eV ε₁ often grazes zero, so the plasmon can be many eV wide, and another zero could have counted. Its energy hasn't been tested against measurement.", "The remaining notes are on the crystal's structure and ground state.", "r²SCAN binds trivalent Yb too weakly, by about 0.6 eV for each Yb atom beyond its usual error, and divalent YbCl₂ by 0.4, in our tests against measurement."], "caution": "The crystal's structure or ground state is in some doubt; see the notes after the results.", "values": {"unscreened_plasma_energy_of_free_electrons_eV": 0.96, "polarisation_of_plasmon_and_onset": "none, as they are those of the mean ε", "lowest_plasmon_eV": 8.2, "interband_onset_eV": null, "reflectance_percent": {"450 nm": 23, "550 nm": 23, "633 nm": 22, "650 nm": 22}, "permittivity_at_633_nm": {"ε1": 7.2, "ε2": 2.4}, "interband_ε2": {"0.5 eV": 8.3, "0.75 eV": 4.9, "1 eV": 3.7, "1.25 eV": 1.8, "1.5 eV": 1.7, "2 eV": 2.6, "3 eV": 3.8, "5 eV": 5.6}, "colour_CIELAB": {"L*": 55, "a*": -1, "b*": 0, "C*": 1}, "sunlight_absorbed_by_an_opaque_piece_percent": 79, "daylight_through_a_10_nm_film_percent": 66, "width_of_hyperbolic_range_eV": 0.0, "absorption_of_a_small_sphere_in_water_um2_per_um3": {"400 to 700 nm": 8.1, "700 to 1350 nm": 4.2}, "mean_interband_ε2_from_800_to_2500_nm": 3.7}, "structure": {"cell": {"a": 4.442, "c": 22.087}, "sites": [["Ba", "3a", 0, 0, 0], ["Yb", "3a", 0, 0, 0.4795], ["As", "3a", 0, 0, 0.7519], ["Br", "3a", 0, 0, 0.2312]], "relaxed_in": "r²SCAN+rVV10", "starting_structure": "a calculated one from the Open Quantum Materials Database"}, "ground_state": {"method": "r²SCAN+rVV10", "program": "dft", "energy_above_hull_meV_per_atom": 90, "magnetic_order": "ferromagnetic", "kind_of_order_is_decided_in_this_method": false}, "notes_on_the_results": {"notes": ["The free electrons' plasma energy is 0.96 eV (1.0 across c and 0.9 along c). The mean ε₁ first rises through zero at 0.47 eV, but with an ε₂ of 9.9 that is too damped to count as a plasmon. The lowest zero that is sharp, or has little loss, is the plasmon at 8.20 eV.", "Up to 8 eV, the mean ε₂ of the transitions between bands has local peaks of 6.0 at 3.8 eV and 6.6 at 5.6 eV. It is already over 1 at 0.3 eV, the lowest energy that is looked at, so no onset is given. A clear window, in which it stays under 1 just above the plasmon, is looked for only where the plasmon lies under 5 eV.", "At 633 nm, depending on the polarisation, it reflects 23% across c and 21% along c, a contrast of 2 points.", "Between 0.5 and 5 eV, a small sphere of it in water absorbs with its most prominent peak at 4.09 eV, where its cross-section for each volume is 31 μm² per μm³ and ε is 1.4 + 5.7i for the polarisation that absorbs most. The sphere's plasmon needs ε₁ near −3.5 and a small ε₂.", "From 7.57 eV to 8 eV, the highest that is looked at, ε₁ is negative for one polarisation and positive for another, and that is the widest of several such stretches. But to count as hyperbolic it has to be larger in size than ε₂ in both, and no such range is 0.05 eV wide. Within that stretch it comes nearest at 7.68 eV, where ε is −0.26 + 4.2i across c and 0.27 + 4.2i along c.", "The remaining notes are on the crystal's structure and ground state.", "The magnetic order is undecided, since no order with opposed spins was tried. DFT often gives a metal weak moments that the real one lacks, so this one's may not be real.", "r²SCAN puts ytterbium's filled 4f states too high, which often closes a gap, and then makes its magnetic order unreliable. In that functional the crystal's electrons nearly fill whole bands, so the real one may well be a semiconductor.", "Spin–orbit coupling takes the ground state's density of states at the Fermi level from 0.71 to 0.09 per eV per atom. So large a change may come from a sharp peak, and is then unreliable.", "Its moment on Yb probably comes from its 4f states lying too high, since divalent Yb has none."]}, "run_times": {"this_property": ["r²SCAN+rVV10 single point with independent-particle optics (4 atoms, 1,728 k-points, 45 empty bands, k·p interpolation between the k-points, spin-polarised): 9.7 min on 16 vCPUs (Intel Xeon)."]}}